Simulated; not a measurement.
{"formula": "ZnGeO3", "space_group": "R-3", "property": "effective masses", "method": {"name": "r²SCAN without spin–orbit coupling or phonons, as the bare bands' conductivity masses, averaged over each edge's carriers at 300 K", "program": "The DFT code and BoltzTraP2 26.3.1"}, "notes": ["A carrier's mass is the harmonic mean over directions.", "The distance to the next band is the least at one k-point, among the states within 0.1 eV of the edge.", "Coordinates of k are in the reciprocal axes of the conventional cell.", "The remaining notes are on the crystal's structure and ground state.", "The gap in r²SCAN is typically 20 to 30% too narrow, by our tests."], "caution": "Some of these results are doubtful; see the notes after them.", "structure": {"cell": {"a": 4.966, "c": 13.853}, "sites": [["Zn", "6c", 0, 0, 0.1326], ["Ge", "6c", 0, 0, 0.3437], ["O", "18f", 0.015, 0.3766, 0.9237]], "relaxed_in": "r²SCAN", "starting_structure": "a calculated one from the Materials Project"}, "values": {"electron_mass_mₑ": 0.26, "electron_masses_by_direction_mₑ": {"in the ab plane": 0.26, "along c": 0.27}, "electron_density_of_states_mass_mₑ": 0.26, "effective_density_of_conduction_states_at_300_K_per_cm3": 3.3e+18, "conduction_bottom_at": "Γ", "distance_to_the_next_conduction_band_eV": 3.65, "hole_mass_mₑ": 3.0, "hole_masses_by_direction_mₑ": {"in the ab plane": 4.6, "along c": 1.8}, "hole_density_of_states_mass_mₑ": 11, "effective_density_of_valence_states_at_300_K_per_cm3": 9e+20, "valence_top_at": "near k = (0.3, −0.13, 0.26)", "distance_to_the_next_valence_band_eV": 0.0}, "ground_state": {"method": "r²SCAN", "program": "dft", "energy_above_hull_meV_per_atom": 16, "magnetic_order": "none"}, "notes_on_the_results": {"notes": ["The remaining notes are on the crystal's structure and ground state.", "Learned potentials relaxed some other structures of this formula and put them higher, and DFT didn't calculate them, so one may still be lower."], "on_the_method": {"known_error": "We have no test on bands as narrow as its holes', whose masses depend strongly on the functional, and whose real carriers often hop as small polarons, while in our tests the electrons' masses of 12 semiconductors were 8% off HSE06's."}}, "run_times": {"this_property": ["r²SCAN single point with band energies, 2 runs (10 atoms, 98 k-points): 4 s (bands at 1 k-point) and 16 s (bands at 114 k-points) on 4 vCPUs.", "r²SCAN single point with band energies, 4 runs (10 atoms, 98 k-points): from 3 s (bands at 267 k-points) to 9 s (bands at 320 k-points) on 16 vCPUs (AMD EPYC), summing to 26 s.", "BoltzTraP2, band interpolation and Boltzmann transport (10 atoms, 6 bands, 628 irreducible k-points): 11 s on 4 vCPUs (AMD EPYC).", "Together these used 9.0 vCPU-minutes."]}}